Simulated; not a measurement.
{"formula": "C12H12Cu2N2O10", "space_group": "P-1", "property": "relaxed structure and formation energy", "method": {"name": "r²SCAN+rVV10", "program": "dft", "known_error": "On molecular and organic crystals with hydrogen in our tests, none with a Hubbard U, it put 14 formation energies 0.1 eV per atom below their measured enthalpies, and made volumes 5% too small, on average. Its competing phases and elements may have used any of our builds. Put on one zero, their energies agreed within 0.13 meV per atom in nine of ten, but about one magnetic run in fifty ended in another state."}, "notes": ["The hull is built from a list of measured and predicted phases of these elements, in the same method. Most of those were relaxed by a learned potential and then loosely by DFT, which in a few left the potential's cell as it was.", "In our tests the cohesive energies of 22 transition metals missed by 0.4 eV per atom on average, and a compound carries its elements' errors in proportion.", "The formation energy leaves out zero-point energy, which matters with so much hydrogen.", "The cohesive energy is relative to free atoms, and not to free molecules.", "An organic compound can lie far above the hull and still keep, since its bonds change only over high barriers.", "The groups are judged by their atoms' distances, and leave out bonds to metals.", "A label such as H1 counts that element's sites, in the structure's order.", "The formation energy is relative to N₂ molecules, H₂ molecules, fcc Cu, graphite and O₂ molecules.", "Our list of phases has no other structure of this formula, so none was compared.", "r²SCAN binds monovalent Cu in oxides too weakly against divalent Cu and the metal, by about 0.1 eV for each Cu atom in our test against measurement. So it makes Cu₂O unstable against CuO and Cu, though the real one is stable.", "Without a U, the gap in r²SCAN+rVV10 of a compound with moments on an open d shell can be several times too narrow.", "r²SCAN+rVV10 can choose the wrong magnetic order, or give one to a crystal that really has none."], "values": {"formation_energy_eV_per_atom": -0.602, "energy_above_hull_meV_per_atom": 154, "cohesive_energy_eV_per_atom": 4.99, "band_gap_eV": 1.49, "gap_is_direct": false, "least_direct_gap_eV": 1.51, "density_g_per_cm3": 2.35, "volume_Å3_per_atom": 8.78, "magnetic_order": "antiferromagnetic", "kind_of_order_is_decided_in_this_method": true, "net_moment_μB_per_formula_unit": 0.0, "covalent_groups_of_non_metals_per_formula_unit": {"C12H4N2O6": 1, "H2O": 4}, "dimensions_of_bonding": 0, "is_polar": false, "nearest_neighbours_Å": {"H–O": 0.97, "H–C": 1.08, "C–O": 1.24, "N–C": 1.34, "Cu–O": 1.86}, "neighbours": {"N": "2 C at 1.34 and 1.35 Å (123° apart) and 1 Cu at 1.95 Å", "H1": "1 O at 0.98 Å, facing 1 O at 1.78 Å (O–H···O 164°)", "H2 and H4": "1 O at 0.99 Å, facing 1 O at 1.72 to 1.74 Å (O–H···O 160 to 168°)", "H3 and H6": "1 C at 1.08 Å", "H5": "1 O at 0.97 Å, facing 1 O at 2.04 Å (O–H···O 136°)", "Cu": "4 O (3 at 1.86 to 1.98 and 1 at 2.34 Å) and 1 N at 1.95 Å", "C1 and C4": "1 N at 1.34 to 1.35 Å and 2 C at 1.39 to 1.49 Å", "C2": "1 O at 1.29 Å and 2 C at 1.41 and 1.45 Å", "C3 and C5": "1 H at 1.08 Å and 2 C at 1.37 to 1.41 Å (C–C–C 118 to 122°)", "C6": "2 O at 1.24 and 1.29 Å (124° apart) and 1 C at 1.49 Å", "O1 and O4": "1 C at 1.29 Å and 1 Cu at 1.86 to 1.92 Å (C–O–Cu 112 to 128°)", "O2": "2 H at 0.98 and 0.99 Å (108° apart) and 1 Cu at 2.34 Å", "O3": "2 H at 0.97 and 0.99 Å (102° apart) and 1 Cu at 1.98 Å", "O5": "1 C at 1.24 Å"}, "lowest_mixture_of_other_formulas": [{"formula": "NH4HCO3", "space_group": "Pccn", "share_of_atoms": 0.526, "formation_energy_eV_per_atom": -0.965, "structure_is_from": "the Materials Project"}, {"formula": "C", "share_of_atoms": 0.224}, {"formula": "CO2", "space_group": "Pa-3", "share_of_atoms": 0.118, "formation_energy_eV_per_atom": -1.384, "structure_is_from": "the Materials Project"}, {"formula": "H2O", "space_group": "R-3", "share_of_atoms": 0.079, "formation_energy_eV_per_atom": -1.067, "structure_is_from": "the Materials Project"}, {"formula": "Cu", "share_of_atoms": 0.053}], "energy_above_that_mixture_meV_per_atom": 154}, "measured": ["Measured at an unlisted temperature: a = 6.294 Å, b = 6.839 Å, c = 9.545 Å, α = 99.69°, β = 90.76° and γ = 116.95° (Deng et al., CrystEngComm, 2015; COD 7219325). The relaxed volume is 7.1% smaller. In the measured cell, the relaxed fractional coordinates put the farthest atom 0.73 Å from its measured place.", "Measured: volume 9.45 Å³/atom (293 K, diffraction)."], "structure": {"cell": {"a": 6.127, "b": 6.66, "c": 9.492, "alpha": 98.82, "beta": 92.91, "gamma": 118.29}, "sites": [["N", "2i", 0.1514, 0.3578, 0.3969], ["H", "2i", 0.2616, 1.0324, 1.0026], ["H", "2i", 0.2632, 0.7056, 1.0253], ["H", "2i", 0.2594, 0.2022, 0.7557], ["H", "2i", 0.3434, 0.9268, 0.8658], ["H", "2i", 0.2515, 0.481, 0.9493], ["H", "2i", 0.422, 0.0863, 0.5427], ["Cu", "2i", 0.1508, 0.4189, 0.2028], ["C", "2i", 0.0626, 0.4307, 0.51], ["C", "2i", 0.0995, 0.3695, 0.6459], ["C", "2i", 0.2311, 0.2447, 0.6529], ["C", "2i", 0.2752, 0.2381, 0.4069], ["C", "2i", 0.3199, 0.18, 0.5353], ["C", "2i", 0.367, 0.1736, 0.2745], ["O", "2i", 0.0258, 0.4196, 0.7648], ["O", "2i", 0.2185, 0.8893, 0.9333], ["O", "2i", 0.2973, 0.5801, 0.0443], ["O", "2i", 0.3187, 0.2403, 0.162], ["O", "2i", 0.484, 0.0645, 0.276]], "relaxed_in": "r²SCAN+rVV10", "before_relaxation": {"source": "a measured one from the Crystallography Open Database", "space_group": "P-1", "cell": {"a": 6.294, "b": 6.839, "c": 9.545, "alpha": 99.69, "beta": 90.76, "gamma": 116.95}, "sites": [["N", "2i", 0.1532, 0.3566, 0.3996], ["H", "2i", 0.2259, 0.9849, 0.9902], ["H", "2i", 0.2296, 0.5948, 0.9821], ["H", "2i", 0.2363, 0.215, 0.7437], ["H", "2i", 0.3031, 0.9205, 0.8655], ["H", "2i", 0.3217, 0.4454, 0.9773], ["H", "2i", 0.3964, 0.1077, 0.5485], ["Cu", "2i", 0.1449, 0.3942, 0.1988], ["C", "2i", 0.0614, 0.4322, 0.5119], ["C", "2i", 0.0882, 0.3741, 0.6479], ["C", "2i", 0.2157, 0.252, 0.6568], ["C", "2i", 0.2737, 0.2401, 0.4127], ["C", "2i", 0.3101, 0.1863, 0.5411], ["C", "2i", 0.3671, 0.1684, 0.2794], ["O", "2i", 0.0052, 0.425, 0.7653], ["O", "2i", 0.2069, 0.8803, 0.9255], ["O", "2i", 0.282, 0.531, 0.0285], ["O", "2i", 0.3132, 0.2197, 0.1653], ["O", "2i", 0.4884, 0.0697, 0.2847]]}}, "notes_on_the_results": {"notes": ["DFT reaches this structure both by itself and after a learned potential has taken the relaxation's first steps. No distortion of lower symmetry was looked for, except any that an order of spins or orbitals brings, so the crystal may be unstable against one.", "Its volume ends 7% smaller than in the measured structure from which it began. The calculation leaves out thermal and zero-point expansion.", "The strongest bonds, judged by their lengths, form separate Cu₂C₁₂O₁₀N₂H₁₂ groups, and the shortest contact between those is H–O at 1.72 Å. Between atoms other than H it is O–O at 2.67 Å.", "The band gap is indirect, from Γ to the zone-boundary point k = (0, 0, 0.5). The least direct gap lies at the zone-boundary point k = (0, 0, 0.5). Here k is in the reciprocal axes of the conventional cell."]}, "run_times": {"relaxation_and_ground_state": ["The learned potential PET-MAD, first guess at the structure, which DFT may not use (38 atoms): 18 s on 4 vCPUs (AMD EPYC).", "r²SCAN+rVV10 single point, 26 runs: from 4 s (38 atoms, 24 k-points, spin-polarised, light settings) to 22 s (38 atoms, 32 k-points, spin-polarised) on 16 vCPUs, summing to 5.2 min.", "r²SCAN+rVV10 relaxation, 4 runs (38 atoms, spin-polarised): from 21 s (144 k-points, 2 steps) to 2.2 min (144 k-points, 4 steps) on 16 vCPUs, summing to 3.8 min.", "r²SCAN+rVV10 single point with band energies, 2 runs (38 atoms, 144 k-points, spin-polarised): 32 s (bands at 14 k-points) and 2.3 min (bands at 145 k-points) on 16 vCPUs.", "Together these used 3.2 vCPU-hours."]}}